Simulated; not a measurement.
{"formula": "LiBi2TaS6", "space_group": "R3", "property": "spin–orbit splittings at the band edges", "method": {"name": "r²SCAN with spin–orbit coupling", "program": "dft", "known_error": "In our tests on 11 semiconductors with no atom heavier than tellurium, r²SCAN's split-off energies were typically 5% under the measured ones (in Carrier and Wei, arXiv:cond-mat/0403409), while its gaps are usually too narrow, and its spin splittings have had only one test against measurement (Sakano et al., arXiv:1205.3005)."}, "notes": ["The bands, and so the gap, were made self-consistent with spin–orbit coupling, with no atom moved.", "Coordinates of k are in the reciprocal axes of the conventional cell.", "The remaining notes are on the crystal's structure and ground state.", "Without spin–orbit coupling, the gap in r²SCAN of a compound of Pb, Bi or Po can be far wider than the real one, as it is in PbTe and Bi₂Te₃.", "With spin–orbit coupling a gap in r²SCAN is usually too narrow, so it needn't be nearer the real one than the gap without."], "values": {"r²SCAN_gap_without_the_coupling_eV": 1.38, "r²SCAN_gap_with_the_coupling_eV": 1.14, "valence_top_at": "near k = (0.33, −0.26, 0.25)", "conduction_bottom_at": "near k = (0.21, 0.13, 0.08)", "valence_spin_splitting_meV": 33, "conduction_spin_splitting_meV": 290}, "structure": {"cell": {"a": 6.785, "c": 17.608}, "sites": [["Li", "3a", 0, 0, 0], ["Bi", "3a", 0, 0, 0.2165], ["Bi", "3a", 0, 0, 0.7127], ["Ta", "3a", 0, 0, 0.5104], ["S", "9b", 0.0309, 0.6333, 0.2738], ["S", "9b", 0.0687, 0.3388, 0.1106]], "relaxed_in": "r²SCAN", "starting_structure": "a calculated one from the Alexandria database"}, "ground_state": {"method": "r²SCAN", "program": "dft", "energy_above_hull_meV_per_atom": 29, "magnetic_order": "none"}, "notes_on_the_results": {"notes": ["Without the coupling, neither edge is a threefold level that lies clear of the other bands, so no split-off energy is given.", "Spins at the valence edge: the band's two branches lie 33 meV apart. The edge is a valley away from the k-points at which time reversal makes them meet, so it has no linear coefficient. Of such points the band comes nearest to the edge at Γ, 247 meV lower, near which its branches part by 2αk, with α of 0.47 eV Å across [0 0 1] and next to nothing along it.", "Spins at the conduction edge: the band's two branches lie 294 meV apart. The edge is a valley away from the k-points at which time reversal makes them meet, so it has no linear coefficient. Of such points the band comes nearest to the edge at Γ, 53 meV higher, near which its branches part by 2αk, with α of 0.68 eV Å along [0 0 1] and 0.62 across it."]}, "run_times": {"this_property": ["r²SCAN+SOC single point with band energies (10 atoms, 50 k-points, with a search for the band edges over many further k-points): 35 s on 16 vCPUs (Intel Xeon)."]}}